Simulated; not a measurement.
{"formula": "Ti5CrGa2", "space_group": "P-4m2", "property": "magnetic moments under pressure", "method": {"name": "r²SCAN, from cells of slightly less and more volume with the shape and atoms relaxed, at 0 K", "program": "dft", "known_error": "In our tests of r²SCAN on three strongly magnetic metals, the net moment's fall with pressure was within 12% of the measured one in two of them, but three times too small in YFe₂, and in 29 crystals whose d ln m/d ln V was 1 or more, another meta-GGA found no magnetic order in half, and typically differed by a factor of two in the rest."}, "notes": ["The remaining notes are on the crystal's structure and ground state.", "r²SCAN puts the magnetic metals Cr, Fe and Co too low in energy beside many of their compounds, so one that has been made can seem unstable, most of all where that element is among its competing phases.", "r²SCAN can give a metal moments that are too large, or that the real one lacks, and can choose the wrong order."], "caution": "The crystal's structure or ground state is in some doubt; see the notes after the results.", "structure": {"cell": {"a": 5.014, "c": 5.047}, "sites": [["Ti", "1a", 0, 0, 0], ["Ti", "4k", 0.2485, 0.5, 0.2554], ["Cr", "1d", 0, 0, 0.5], ["Ga", "2g", 0, 0.5, 0.7502]], "relaxed_in": "r²SCAN", "starting_structure": "a calculated one from the Open Quantum Materials Database"}, "values": {"log_moment_slope_with_log_volume": 1.46, "hydrostatic_bulk_modulus_GPa": 114}, "ground_state": {"method": "r²SCAN", "program": "dft", "energy_above_hull_meV_per_atom": 63, "magnetic_order": "antiferromagnetic"}, "notes_on_the_results": {"notes": ["With 2% less and more volume (steps of 0.02 in ln V), and the shape and atoms relaxed, in the same magnetic order, the pressure changes by +2.37 and −2.19 GPa, which is a bulk modulus of 114 GPa. Each 1% of volume changes a by 0.34% and c by 0.33%.", "The integral of the spin density's size, which is 0.86 μB per atom, changes by −2.95% when squeezed and by +2.88% when stretched, so d ln m/d ln V is 1.46.", "The remaining notes are on the crystal's structure and ground state.", "In its magnetic order, a distortion strains the crystal by up to 1.0%, which is averaged out in the structure that is given."]}, "run_times": {"this_property": ["r²SCAN relaxation in a fixed cell, 6 runs (16 atoms, 392 k-points, spin-polarised): from 87 s (1 step) to 4.4 min (3 steps) on 16 vCPUs (Intel Xeon), summing to 18 min."]}}